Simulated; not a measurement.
{"formula": "Mg6TiO8", "space_group": "Fm-3m", "property": "point defect", "of": {"defect": "Nb on Ti's site"}, "method": {"name": "HSE06 supercell at one k-point, with the atoms held where r²SCAN left them after a search in PBEsol, and corrected for its size", "program": "VASP 6.6.1, with our DFT code for the band gap and the permittivities, and pydefect 0.10.1 for the correction", "known_error": "Twenty donors' levels were 0.13 eV from measured ones on average, but the eight deeper than 0.1 eV were 0.3 off and the worst 1.2."}, "notes": ["Charges from +1 to −1 were calculated, in a supercell of 90 atoms whose images lie 10.3 Å apart. There, at one mean-value k-point, away from Γ, VASP relaxed ten defect structures with PBEsol, and then, with r²SCAN, the best at each charge that the defect held. A relaxation stops, often at its first step in the second functional, once it is predicted to gain under 4 meV more in the first or 8 meV in the second, and that gain is counted. One that runs out of steps may have up to 50 meV left. The size correction (after Kumagai and Oba) uses a static permittivity of 11.9.", "Only the nearest neighbours are listed, so longer bonds may be left out.", "In such a compound of Ti, HSE06's gap may be too wide as well as too narrow, and the levels' depths err with it.", "The remaining notes are on the crystal's structure and ground state.", "In a wide-gap oxide of Ti, V, Nb, Ta, Mo or W, the gap in r²SCAN is typically 0 to 15% below the measured edge of absorption, by our tests."], "caution": "Some of these results are doubtful; see the notes after them.", "structure": {"cell": {"a": 8.427}, "sites": [["Mg", "24d", 0, 0.25, 0.25], ["Ti", "4a", 0, 0, 0], ["O", "8c", 0.25, 0.25, 0.25], ["O", "24e", 0.2319, 0, 0]], "relaxed_in": "r²SCAN", "starting_structure": "a calculated one, made by putting other elements into a structure from the Materials Project or the Crystallography Open Database and relaxing it with the learned potential PET-OMat"}, "values": {"host_band_gap_eV": 5.47, "stable_charges": [1, 0], "transition_levels": [{"charges": "+1/0", "above_valence_band_eV": 4.15, "below_conduction_band_eV": 1.32}]}, "ground_state": {"method": "r²SCAN", "program": "our DFT code", "energy_above_hull_meV_per_atom": 32, "magnetic_order": "none"}, "notes_on_the_results": {"notes": ["VASP then ran HSE06 on two of the defect's structures and on the perfect cell, with the atoms held. Those are the states that were stable in r²SCAN or might become so, with any other spin that lay lowest in PBEsol but that neither of the two could hold, and the hybrid hasn't tested any other charge. The valence-band top is the perfect cell's highest level, moved by r²SCAN's step from its k-point to the true top, and the gap of 5.5 eV is HSE06's by our DFT code.", "As the Fermi level rises through the gap, the defect's charge goes from +1 to 0. (+1/0) lies 4.15 eV above the valence-band top and 1.32 eV below the conduction-band bottom. No negative state was found to be stable in the gap.", "Counting from the valence-band top, the study from r²SCAN's energies, in the same gap, has (+1/0) at 4.33 eV.", "At a charge of +1, it has 6 O at 1.99 Å, where Ti had 6 O at 1.95 Å. At a charge of 0, with one unpaired electron and 85% of the atoms' spin on one Nb, it has 6 O at 2.00 to 2.08 Å, where Ti had 6 O at 1.95 Å.", "Where Nb has a partly filled d or f shell, its levels are less sure, since its structures and spins come from semilocal functionals, and a hybrid too can misplace such a shell. At a charge of −1 the extra electrons spread widely from each of the search's usual starting structures that settled in PBEsol, whose conduction band lies too low. A DX centre isn't ruled out."]}, "run_times": {"this_property": ["Our DFT code, r²SCAN single point (15 atoms, 4×4×4 k-mesh): 7 s on 4 vCPUs (AMD EPYC).", "Our DFT code, HSE06 single point with band energies (15 atoms, 4×4×4 k-mesh, bands at 1 k-point): 16 s on 16 vCPUs (AMD EPYC).", "Our DFT code, r²SCAN single point with band energies (15 atoms, 5×5×5 k-mesh, bands at 4 k-points): 6 s on 4 vCPUs (AMD EPYC).", "Our DFT code, r²SCAN DFPT Γ-point phonons, permittivity and Born charges with their ground state (15 atoms, 4×4×4 k-mesh, further k-points of its own for the field's response): 20 s on 16 vCPUs (AMD EPYC).", "pydefect, finite-size charge corrections, 11 runs: 2 to 4 s each on 4 vCPUs, summing to 27 s.", "Its runs, timed or not, include those on the perfect crystal, and the semilocal search for the defect's structures."]}}